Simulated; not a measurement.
{"formula": "GaSb", "space_group": "F-43m", "property": "the optical frequencies, with the atoms that move in each", "method": {"name": "lattice dynamics at Γ, starting from the crystal as relaxed in vdW-DF2", "program": "VASP 6.6.1", "run_in": "vdW-DF2", "as_run": ["VASP calculated the vibrations at Γ from displacements in vdW-DF2, for the relaxed crystal."], "in_general": "The harmonic frequencies at the zone centre of the primitive cell are calculated in the ground state's own method and magnetic order, for a metal or an insulator. They leave out the longitudinal shift, anharmonicity and the rest of the zone, so they can't show that a crystal is stable. Against 15 or more crystals' measurements, r²SCAN's and HSE06's highest frequency was typically 2 or 3% off, more if soft. Our DFT code gives the force constants, or VASP the forces on displaced atoms, from which our own scripts take them. The scripts impose the crystal's symmetry and the acoustic sum rule, and find the modes."}, "notes": ["VASP calculated the vibrations at Γ from displacements in vdW-DF2, for the relaxed crystal."], "values": {"lowest_optical_vibration_at_Γ_in_cm⁻¹": 182, "highest_vibration_at_Γ_without_the_longitudinal_shift_in_cm⁻¹": 182}, "structure": {"cell": {"a": 6.424}, "sites": [["Ga", "4a", 0, 0, 0], ["Sb", "4c", 0.25, 0.25, 0.25]], "relaxed_in": "vdW-DF2", "starting_structure": "a calculated one from the Materials Project"}, "notes_on_the_results": {"notes": ["Optical vibrations at Γ in cm⁻¹: 182 (×3). Its kinetic energy is 64% Ga and 36% Sb.", "Each element's frequency in cm⁻¹, if one of its atoms moved in every primitive cell, all in step, with the other atoms held, as a root mean square over sites and directions: Ga 145 and Sb 110. The root mean square of all the frequencies at Γ, with the three acoustic ones as zero, is 128 cm⁻¹."]}, "run_times": {"this_calculation": ["VASP, vdW-DF2 forces in one displaced cell for Γ phonons, 2 runs (2 atoms, 15×15×15 k-mesh): 2.6 to 2.9 min each on 16 vCPUs."]}}